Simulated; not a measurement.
{"formula": "AuInSe2", "space_group": "I-42m", "property": "band gap under pressure", "method": {"name": "r²SCAN+rVV10, from cells of slightly less and more volume with the shape and atoms relaxed, at 0 K", "program": "dft", "known_error": "In our tests of r²SCAN on nine mostly stiff crystals without moments, the gap's dE/d ln V was on average 1.0 eV from the measured one and its dE/dP 7 meV per GPa, though a soft crystal's error per GPa can be many times that."}, "notes": ["The slopes leave out spin–orbit coupling, which can change them.", "The remaining notes are on the crystal's structure and ground state.", "The gap in r²SCAN+rVV10 is typically 20 to 30% too narrow, by our tests.", "With spin–orbit coupling a gap in r²SCAN+rVV10 is usually too narrow, so it needn't be nearer the real one than the gap without."], "caution": "Some of these results are doubtful; see the notes after them.", "values": {"gap_slope_with_pressure_meV_per_GPa": -9.9, "gap_slope_with_log_volume_eV": 0.25, "least_direct_gap_slope_with_log_volume_eV": -2.35, "hydrostatic_bulk_modulus_GPa": 25.6}, "structure": {"cell": {"a": 5.805, "c": 13.158}, "sites": [["Au", "4e", 0, 0, 0.1083], ["In", "4d", 0, 0.5, 0.25], ["Se", "8i", 0.2061, 0.2061, 0.3745]], "relaxed_in": "r²SCAN+rVV10", "starting_structure": "a calculated one from the Open Quantum Materials Database"}, "ground_state": {"method": "r²SCAN+rVV10", "program": "dft", "energy_above_hull_meV_per_atom": 16, "band_gap_eV": 1.8, "band_gap_with_spin_orbit_eV": 1.68, "magnetic_order": "none"}, "notes_on_the_results": {"notes": ["With 2% less and more volume (steps of 0.02 in ln V), and the shape and atoms relaxed, the pressure changes by +0.54 and −0.49 GPa, which is a bulk modulus of 25.6 GPa. Each 1% of volume changes a by 0.25% and c by 0.50%.", "The r²SCAN+rVV10 gap changes by −5 meV when squeezed and by +6 meV when stretched, so dE/d ln V is 0.25 eV and dE/dP is −9.9 meV per GPa.", "The least direct gap changes by +47 meV when squeezed and by −47 meV when stretched, so its dE/d ln V is −2.35 eV and its dE/dP is 91.6 meV per GPa.", "A slope of under 1 eV in the volume is within the method's error, so even its sign is unsure."]}, "run_times": {"this_property": ["r²SCAN+rVV10 relaxation in a fixed cell, 7 runs (8 atoms, 200 k-points): from 8 s (1 step) to 20 s (4 steps) on 16 vCPUs (AMD EPYC), summing to 96 s.", "r²SCAN+rVV10 single point with band energies, 3 runs (8 atoms, 75 k-points, bands at 32 k-points): 16 to 17 s each on 4 vCPUs (AMD EPYC), summing to 50 s.", "Together these used 29 vCPU-minutes."]}}